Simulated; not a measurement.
{"formula": "Ga2Te2Se", "space_group": "Cc", "property": "relaxed structure and formation energy", "method": {"name": "r²SCAN+rVV10", "program": "dft", "known_error": "On compounds with a large volume per atom in our tests, it missed measured formation enthalpies by 0.06 eV per atom and volumes by 1.7% on average. Its competing phases and elements may have used any of our builds. Put on one zero, their energies agreed within 0.13 meV per atom in nine of ten, but about one magnetic run in fifty ended in another state."}, "notes": ["A learned potential took the relaxation's first steps, and DFT finished it. No distortion of lower symmetry was looked for, except any that an order of spins or orbitals brings, so the crystal may be unstable against one.", "The values with spin–orbit coupling rest on a further run, with no atom moved. All the others leave it out.", "The hull is built from a list of measured and predicted phases of these elements, in the same method. Most of those were relaxed by a learned potential and then loosely by DFT, which in a few left the potential's cell as it was.", "A label such as Ga1 counts that element's sites, in the structure's order.", "The formation energy is relative to α-Ga, trigonal Te and trigonal Se.", "Our list of phases has no other structure of this formula, so none was compared.", "The gap in r²SCAN+rVV10 is typically 20 to 30% too narrow, by our tests.", "With spin–orbit coupling a gap in r²SCAN+rVV10 is usually too narrow, so it needn't be nearer the real one than the gap without."], "values": {"formation_energy_eV_per_atom": -0.476, "energy_above_hull_meV_per_atom": 15, "cohesive_energy_eV_per_atom": 3.23, "band_gap_eV": 1.47, "gap_is_direct": true, "least_direct_gap_eV": 1.47, "density_g_per_cm3": 5.33, "volume_Å3_per_atom": 29.5, "magnetic_order": "none", "formation_energy_with_spin_orbit_eV_per_atom": -0.47, "band_gap_with_spin_orbit_eV": 1.29, "least_direct_gap_with_spin_orbit_eV": 1.29, "dimensions_of_bonding": 3, "is_polar": true, "nearest_neighbours_Å": {"Ga–Se": 2.35, "Ga–Te": 2.64}, "neighbours": {"Ga1": "1 Se at 2.35 Å and 3 Te (1 at 2.64, 1 at 2.65 and 1 at 2.66 Å) [GaSeTe₃ tetrahedron, angles 97 to 120°]", "Ga2": "1 Se at 2.35 Å and 3 Te (1 at 2.64, 1 at 2.65 and 1 at 2.68 Å) [GaSeTe₃ tetrahedron, angles 102 to 116°]", "Te1": "3 Ga (2 at 2.65 and 1 at 2.68 Å)", "Te2": "3 Ga (2 at 2.64 and 1 at 2.66 Å)", "Se": "2 Ga at 2.35 Å (105° apart)"}, "shortest_distances_of_other_pairs_Å": {"Ga–Ga": 3.72}, "lowest_mixture_of_other_formulas": [{"formula": "Ga2Te3", "space_group": "Cc", "share_of_atoms": 0.5, "formation_energy_eV_per_atom": -0.382, "structure_is_from": "the Materials Project"}, {"formula": "Ga2TeSe2", "space_group": "I4_1md", "share_of_atoms": 0.5, "formation_energy_eV_per_atom": -0.6, "structure_is_from": "the Materials Project"}], "energy_above_that_mixture_meV_per_atom": 15}, "measured": ["Measured on Ga2SeTe2 (defect zincblende with ordered vacancy planes, F-43m): band gap 1.22 eV (optical transmission and reflectance).", "Measured on Ga2SeTe2 (defect zincblende, vacancies without long-range order, F-43m): band gap 1.27 eV (optical transmission and reflectance)."], "structure": {"cell": {"a": 12.297, "b": 7.06, "c": 7.907, "beta": 120.76}, "sites": [["Ga", "4a", 0, 0.057, 0], ["Ga", "4a", 0.1551, 0.3948, 0.4973], ["Te", "4a", 0.0133, 0.4159, 0.1093], ["Te", "4a", 0.3562, 0.3877, 0.1137], ["Se", "4a", 0.1992, 0.0888, 0.6331]], "relaxed_in": "r²SCAN+rVV10", "before_relaxation": {"source": "a calculated one from the Open Quantum Materials Database", "space_group": "Cc", "cell": {"a": 12.442, "b": 7.144, "c": 8.023, "beta": 120.78}, "sites": [["Ga", "4a", 0, 0.0595, 0], ["Ga", "4a", 0.1553, 0.3945, 0.4998], ["Te", "4a", 0.0118, 0.4187, 0.1108], ["Te", "4a", 0.3562, 0.3857, 0.1128], ["Se", "4a", 0.2005, 0.0863, 0.6327]]}}, "notes_on_the_results": {"notes": ["Through its 3 Te and 1 Se, each Ga shares corners with 7 Ga (Ga–Se/Te–Ga 99 to 108°).", "The relaxed crystal is itself among the listed phases, one from OQMD.", "No moments survive from a start with parallel spins.", "The band gap is direct, at Γ."]}, "run_times": {"relaxation_and_ground_state": ["The learned potential PET-MAD, first guess at the structure, which DFT may not use (10 atoms): 11 s on 4 vCPUs (AMD EPYC).", "r²SCAN+rVV10 single point, 2 runs (10 atoms): 10 s (3×3×3 k-mesh) and 23 s (36 k-points, spin-polarised) on 4 vCPUs (AMD EPYC).", "r²SCAN+rVV10 single point (10 atoms, 135 k-points): 12 s on 16 vCPUs (AMD EPYC).", "r²SCAN+rVV10 relaxation (10 atoms, 36 k-points, 5 steps): 11 s on 16 vCPUs (AMD EPYC).", "r²SCAN+rVV10 single point with band energies (10 atoms, 36 k-points, bands at 75 k-points): 12 s on 16 vCPUs (AMD EPYC).", "r²SCAN+rVV10 single point with band energies, 2 runs (10 atoms, 36 k-points): 17 s (bands at 15 k-points) and 22 s (bands at 22 k-points) on 4 vCPUs (AMD EPYC).", "r²SCAN+rVV10+SOC single point with band energies, 2 runs (10 atoms, 3×3×3 k-mesh): 16 s (with a search for the band edges over many further k-points) and 23 s (bands at 12 k-points) on 16 vCPUs (AMD EPYC).", "Together these used 25 vCPU-minutes."]}}